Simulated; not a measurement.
{"formula": "Na3PaGe2S6", "space_group": "C2/m", "property": "refractive index and optical absorption", "method": {"name": "r²SCAN by independent particles, moved to HSE06's gap, without excitons, local fields, phonons or spin–orbit coupling", "program": "dft", "known_error": "In our tests on 54 crystals with direct gaps over 1.2 eV, it missed the refractive index measured below the gap by 3% on average, while Abbe numbers were about a quarter too high, and absorption near the edge was often only half the measured."}, "notes": ["If p, d or f levels of Pa form a band edge, spin–orbit coupling mixes them, which can brighten a weak or forbidden transition, though not one that parity forbids. r²SCAN misplaces the f levels of Pa, so the transitions from or to them are unreliable.", "The onsets share the error of HSE06's gap. In our three tests on gaps that end in an empty f level, HSE06 without spin–orbit coupling lay 0 to 1.1 eV above the measured optical gap.", "Coordinates of k are in the reciprocal axes of the conventional cell.", "The remaining notes are on the crystal's structure and ground state.", "Few compounds of Pa have been made, so a missing competing phase is likelier than usual.", "The gap in r²SCAN is typically 20 to 30% too narrow, by our tests.", "With spin–orbit coupling a gap in r²SCAN is usually too narrow, so it needn't be nearer the real one than the gap without."], "caution": "Some of these results are doubtful; see the notes after them.", "structure": {"cell": {"a": 6.861, "b": 11.884, "c": 6.871, "beta": 109.41}, "sites": [["Na", "2a", 0, 0, 0], ["Na", "4g", 0, 0.3274, 0], ["Pa", "2d", 0, 0.5, 0.5], ["Ge", "4h", 0, 0.1645, 0.5], ["S", "4i", 0.2483, 0, 0.7218], ["S", "8j", 0.237, 0.3381, 0.7229]], "relaxed_in": "r²SCAN", "starting_structure": "a calculated one from the Alexandria database"}, "values": {"refractive_index_at_long_wavelengths": 2.61, "electronic_permittivity": 6.83, "refractive_index_at_589_nm": 2.83, "refractive_index_at_589_nm_by_polarisation": {"perpendicular to the ab plane": 2.51, "along b": 2.98, "along a": 2.99}, "birefringence_at_long_wavelengths": 0.351, "birefringence_at_589_nm": 0.479, "abbe_number": null, "onset_of_direct_absorption_at_1_per_μm_eV": 2.65, "onset_above_band_gap_eV": 0.4, "onset_of_direct_absorption_at_10_per_μm_eV": 3.07, "direct_absorption_at_589_nm_per_μm": 0, "efficiency_of_an_ideal_solar_cell_0.5_μm_thick_by_direct_absorption_percent": 9.1}, "ground_state": {"method": "r²SCAN", "program": "dft", "energy_above_hull_meV_per_atom": 47, "magnetic_order": "none"}, "notes_on_the_results": {"notes": ["Every transition is moved up by 0.85 eV, which makes the least direct gap 2.35 eV, as in HSE06. The band gap in HSE06 is 2.25 eV, and without phonons nothing is absorbed between the two.", "The transition across r²SCAN's least direct gap, at the zone-boundary point k = (0, 0, 0.5), is forbidden or nearly so: its Kane energy 2|p|²/m is under 0.01 eV. The first transition at that point whose mean Kane energy is 1 eV or more lies 2.28 eV higher.", "The polarisations' onsets lie close together: their spread, from where one reaches 1 per μm to where all do, is 0.07 eV.", "Up to 9 eV, the mean ε₂, smoothed by 0.1 eV, has peaks of 2.3 at 3.2 eV, 13 at 4.4 eV, 13 at 5.9 eV and 6.0 at 8.7 eV.", "The mean index rises by 0.2376 from 656 to 486 nm, for an Abbe number of 7.7, which doesn't count, since the crystal absorbs at or near those wavelengths.", "Sunlight (AM1.5G) offers 9.8 mA/cm² above the band gap of 2.25 eV, of which a film 500 nm thick on a mirror, with no reflection at its front, absorbs 5.1 by direct transitions. With only the radiative loss of a perfect absorber with that gap, a film's efficiency would be 9.1%.", "Spin–orbit coupling, which is left out, narrows the least direct gap by 0.13 eV, and may move the onsets by as much."]}, "run_times": {"this_property": ["HSE06 single point with band energies (12 atoms, 63 k-points, bands at 6 k-points): 2.5 min on 16 vCPUs (AMD EPYC).", "r²SCAN single point with independent-particle optics (12 atoms, 4×4×4 k-mesh, 114 bands, k·p interpolation between the k-points): 64 s on 4 vCPUs (Intel Xeon).", "r²SCAN single point with independent-particle optics (12 atoms, 4×4×4 k-mesh, 1 k-point for the optics, 30 empty bands): 24 s on 4 vCPUs (Intel Xeon).", "Together these used 46 vCPU-minutes."]}}